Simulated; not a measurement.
{"formula": "LaCuSi", "space_group": "P6_3/mmc", "property": "Seebeck coefficient against doping and temperature", "of": {"carriers": "electrons"}, "method": {"name": "Boltzmann equation at a constant relaxation time, on r²SCAN's bands with spin–orbit coupling", "program": "Our DFT code and BoltzTraP2 26.3.1", "known_error": "In our tests on six undoped semimetals at 300 K, it had the wrong sign in four, and missed the measured coefficients by 9 to 177 μV/K. In later tests with our DFT code on ScAs and WSi₂, whose bands overlap by over 1 eV, it had the right signs, and missed their small coefficients by up to 7 μV/K. Our only test on a doped crystal whose bands overlap by over 0.1 eV in r²SCAN was Cu₃SbSe₄, which is really a semiconductor, and there it missed measured coefficients by up to 340 μV/K. Our checks add no k-points between the lines that a note describes, so a value can occasionally be off by several times what they show, above all where many bands cross near an edge, as in a supercell."}, "notes": ["Each mass is that of one parabolic band with as many electrons and the same conductivity or Seebeck coefficient. Those are of the electrons alone, and count the undoped crystal's own among them.", "The values without an axis are for grains of all orientations side by side.", "While one sign of carrier conducts, the coefficient depends on how the relaxation time changes with energy, and not on its length. The second set of values has scattering in proportion to the density of states, which in doped crystals missed measurements by more, nearly always falling short, and sometimes had the wrong sign. Among undoped semimetals it had the measured sign in CoSi, NbP, NbAs, TaAs and ScAs, but on r²SCAN's bands not in Fe₂VAl.", "Doping only moves the Fermi level in the static crystal's bands, which is crude at 10²¹ per cm³. Phonon drag and polarons are left out, and whether the crystal can be so doped or so heated isn't calculated."], "caution": "Some of these results are doubtful; see the notes after them.", "values": {"net_doping_per_cm3": [1e+18, 1e+19, 1e+20, 1e+21], "seebeck_coefficient_microvolt_per_K": {"300 K": [-9, -9, -10, -12], "600 K": [-15, -15, -16, -20], "900 K": [-16, -16, -17, -24]}, "seebeck_coefficient_with_scattering_by_density_of_states_microvolt_per_K": {"300 K": [21, 21, 21, 26], "600 K": [32, 33, 34, 43], "900 K": [30, 30, 32, 42]}, "seebeck_coefficient_by_axis_microvolt_per_K": {"a": {"300 K": [-8, -8, -9, -12], "600 K": [-12, -12, -13, -18], "900 K": [-12, -12, -12, -19]}, "c": {"300 K": [-20, -19, -19, -11], "600 K": [-35, -35, -35, -31], "900 K": [-53, -53, -53, -59]}}, "conductivity_over_relaxation_time_1e18_per_ohm_m_s": {"300 K": [110, 110, 120, 130], "600 K": [120, 120, 120, 120], "900 K": [120, 120, 120, 120]}, "conductivity_over_relaxation_time_by_axis_1e18_per_ohm_m_s": {"a": {"300 K": [150, 150, 150, 170], "600 K": [150, 150, 160, 160], "900 K": [160, 160, 160, 170]}, "c": {"300 K": [39, 39, 40, 45], "600 K": [37, 37, 38, 42], "900 K": [37, 37, 37, 42]}}, "undoped_seebeck_coefficient_microvolt_per_K": {"300 K": -9, "600 K": -15, "900 K": -16}, "undoped_seebeck_coefficient_with_scattering_by_density_of_states_microvolt_per_K": {"300 K": 21, "600 K": 32, "900 K": 30}, "undoped_seebeck_coefficient_by_axis_microvolt_per_K": {"a": {"300 K": -8, "600 K": -12, "900 K": -12}, "c": {"300 K": -20, "600 K": -35, "900 K": -53}}, "undoped_conductivity_over_relaxation_time_1e18_per_ohm_m_s": {"300 K": 110, "600 K": 120, "900 K": 120}, "undoped_conductivity_over_relaxation_time_by_axis_1e18_per_ohm_m_s": {"a": {"300 K": 150, "600 K": 150, "900 K": 160}, "c": {"300 K": 39, "600 K": 37, "900 K": 37}}, "undoped_carriers_of_each_sign_per_cm3": {"300 K": 1.1e+21, "600 K": 1.2e+21, "900 K": 1.4e+21}, "fermi_level_above_the_conduction_band_bottom_eV": {"300 K": [0.28, 0.28, 0.29, 0.34], "600 K": [0.27, 0.27, 0.27, 0.32], "900 K": [0.24, 0.24, 0.25, 0.3]}, "conductivity_mass_in_electron_masses": {"300 K": [0.69, 0.69, 0.7, 0.81], "600 K": [0.77, 0.77, 0.78, 0.91], "900 K": [0.91, 0.92, 0.93, 1.0]}, "seebeck_mass_in_electron_masses": {"300 K": [1.7, 1.7, 1.7, 2.0], "600 K": [1.7, 1.7, 1.8, 2.0], "900 K": [2.0, 2.0, 2.0, 2.2]}, "highest_power_factor_over_relaxation_time_1e10_W_per_m_K2_s": {"300 K": 1.7, "600 K": 4.9, "900 K": 7.0}, "doping_at_that_power_factor_per_cm3": {"300 K": 1e+21, "600 K": 1e+21, "900 K": 1e+21}, "seebeck_coefficient_at_that_power_factor_microvolt_per_K": {"300 K": -12, "600 K": -20, "900 K": -24}, "overlap_of_these_bands_eV": 1.08}, "structure": {"cell": {"a": 4.215, "c": 8.391}, "sites": [["La", "2a", 0, 0, 0], ["Cu", "2c", "1/3", "2/3", 0.25], ["Si", "2d", "1/3", "2/3", 0.75]], "relaxed_in": "r²SCAN", "starting_structure": "a measured one from the Crystallography Open Database"}, "ground_state": {"method": "r²SCAN", "program": "our DFT code", "energy_above_hull_meV_per_atom": 0, "magnetic_order": "none"}, "notes_on_the_results": {"notes": ["The undoped crystal's own electrons and holes change the coefficient by 10 μV/K or more up to 10²¹ per cm³ at 300 K, up to 10²¹ at 600 K and up to 10²¹ at 900 K, and the second set's often at heavier doping and lower temperature too. Those values hang on the overlap, and on giving electrons and holes the same relaxation time. r²SCAN can close a real gap. HSE06 gives these bands no gap.", "The bands have an overlap of 1.08 eV, against an overlap of 1.08 eV without spin–orbit coupling. A narrow gap or an overlap can change much with the method, and these results with it. r²SCAN puts empty f bands too low and filled ones too high, so these results would be unreliable if the narrow f bands of La lay near a band edge, which this calculation doesn't tell.", "Within 0.3 eV of their bottom, the conduction bands have minima at M (3 valleys) and at M (3 valleys, 0.21 eV higher). Valleys with a barrier of under 15 meV between them count as one. Where two bands cross, the interpolation can make the crossing look like a valley.", "The sums count the calculated bands' states within 1.2 eV of the band edges, with BoltzTraP2's limit on the Fermi function's argument (fd._FD_XMAX) set to 60. For the second set, our script finds the mean squared velocity at each energy in bins of 0.005 meV, on up to eight randomly shifted k-meshes.", "BoltzTraP2 interpolated the bands from 3,193 k-points that symmetry leaves distinct, and misses further points in and around the overlap by about 2 meV. The crystal's lattice planes lie up to 8.4 Å apart, so each k-point near a band edge was put on a line of 20 across the zone, at right angles to those planes. As a check, the sums were repeated with lines of half as many, and with a Fourier series that is smoother from one line to the next, and on a coarser mesh of the interpolated bands, each time with other random shifts. That changes the given tables of Seebeck coefficients and conductivities by 5% or less, with a coefficient's size taken as at least 86 μV/K and at most 500.", "If the real crystal has a gap, even HSE06 may leave it too narrow or closed, since the structure was relaxed without one, which can move the bonds that set it.", "The undoped values hang on the overlap, and the coefficient above all on the assumption that electrons and holes have the same relaxation time. At 300, 600 and 900 K the two sets disagree even in its sign, so the bands alone don't settle it.", "The highest power factor is sought among the dopings of 10¹⁷ to 10²¹ per cm³ that give the coefficient the carriers' own sign, and leave the Fermi level within 0.5 eV of the overlap. At 300, 600 and 900 K it is still rising at one of those limits. At 300, 600 and 900 K its coefficient is under 100 μV/K in size, so the carriers' own conduction of heat would leave a poor thermoelectric.", "The remaining notes are on the crystal's structure and ground state.", "An estimate puts this formula's other structure higher. It rests on a stored DFT result in VASP's r²SCAN, shifted by a fit to the scale of our DFT code's r²SCAN. Only the shift depends on a structure that a learned potential relaxed."]}, "run_times": {"this_property": ["Our DFT code, r²SCAN+SOC single point with band energies, 4 runs (6 atoms, 500 k-points): from 12 s (bands at 36 k-points) to 26 s (bands at 262 k-points) on 16 vCPUs (AMD EPYC), summing to 86 s.", "Our DFT code, r²SCAN+SOC single point with band energies, 10 runs (6 atoms, 500 k-points, bands at 246 k-points): 47 s to 3.8 min each on 4 vCPUs (Intel Xeon), summing to 19 min.", "BoltzTraP2, band interpolation and Boltzmann transport, 3 runs (6 atoms, 11 bands): from 4.5 min to 5.3 min (both of those: 3,193 irreducible k-points) on 16 vCPUs, summing to 15 min.", "BoltzTraP2, band interpolation and Boltzmann transport (6 atoms, 11 bands, 3,193 irreducible k-points): 2.5 min on 4 vCPUs (AMD EPYC).", "BoltzTraP2, band interpolation and search for valleys (6 atoms, 11 bands, 739 irreducible k-points): 40 s on 4 vCPUs (AMD EPYC).", "Together these used 5.8 vCPU-hours."]}}